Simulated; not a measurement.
{"formula": "Cu2HgGeTe3S", "space_group": "Cm", "property": "phonon spectrum", "method": {"name": "harmonic phonons by finite displacements in r²SCAN+rVV10", "program": "The DFT code for the forces and phonopy 4.13 for the dynamical matrices, with our own scripts for the force constants, their interpolation and the sums", "known_error": "In our tests on crystals that r²SCAN makes metals without moments, the entropy at 298 K was typically 2% from the measured one and at worst 13% too low (13 crystals), the highest optical frequency at Γ, without any longitudinal shift, typically 4% and at worst 14% (14), and the zone's boundary wasn't tested. Those tests had phonopy's usual interpolation, and not this one, which hasn't been tested against measurement. It's least sure for the softest sound waves, which it can make too stiff or too soft, and so for the displacements, above all in layers, chains or molecules."}, "notes": ["The force constants are from frozen waves at 6 distinct wavevectors, on a superlattice that is at least 11 Å across.", "The electrons are smeared by 0.15 eV, which weakens any anomaly that comes from the Fermi surface.", "The sums over the modes are given whether or not the crystal survives to each temperature, and leave out anharmonicity, thermal expansion and the electrons' part.", "The k-points can move a metal's low modes far: in our tests a denser mesh raised one by half in one metal, and made a large imaginary one real in another.", "An instability that the Fermi surface causes between the calculated wavevectors could be missed, as could a weak one to a uniform strain.", "The Debye temperature is that of a Debye spectrum with the same mean frequency, and can lie far from the usual one, which rests on the sound waves.", "Wavevectors q are in the reciprocal axes of the conventional cell. After ≡ comes the shortest equivalent one.", "The values leave out spin–orbit coupling.", "The remaining notes are on the crystal's structure and ground state.", "r²SCAN+rVV10 puts Cu's and Ag's filled d levels too high, so such a compound's gap is typically 0.6 to 1.1 eV too narrow, and can close."], "caution": "Some of these results are doubtful; see the notes after them.", "structure": {"cell": {"a": 8.453, "b": 8.495, "c": 7.092, "beta": 125.67}, "sites": [["Cu", "4b", 0, 0.2237, 0], ["Hg", "2a", 0.4859, 0, 0.4676], ["Ge", "2a", 0.0084, 0, 0.462], ["Te", "2a", 0.6251, 0, 0.1884], ["Te", "4b", 0.1319, 0.2347, 0.7537], ["S", "2a", 0.0987, 0, 0.2137]], "relaxed_in": "r²SCAN+rVV10", "starting_structure": "a calculated one from the Open Quantum Materials Database"}, "values": {"has_imaginary_modes": false, "highest_frequency_cm-1": 329, "optical_frequencies_at_gamma_cm-1": [33, 38, 51, 66, 79, 80, 118, 122, 128, 144, 148, 155, 157, 160, 167, 175, 215, 223, 244, 282, 321], "frequencies_at_zone_boundary_cm-1": {"q = (0, 0, 1/2)": [26, 31, 38, 44, 47, 60, 65, 71, 93, 107, 122, 126, 139, 147, 149, 160, 163, 172, 182, 219, 222, 247, 287, 329], "q = (1, 0, 1/2)": [30, 33, 34, 37, 47, 52, 60, 72, 104, 119, 119, 129, 137, 140, 155, 159, 163, 173, 174, 220, 224, 245, 289, 326], "q = (1, 0, 0) ≡ (0, 1, 0)": [31, 32, 35, 37, 46, 52, 69, 70, 111, 112, 118, 130, 138, 138, 150, 158, 168, 173, 180, 215, 222, 248, 284, 323], "q = (1/2, 1/2, 1/2)": [33, 35, 41, 53, 57, 65, 69, 78, 102, 105, 121, 122, 131, 144, 148, 150, 168, 173, 177, 217, 219, 248, 289, 328], "q = (1/2, 1/2, 0)": [34, 35, 41, 50, 60, 64, 76, 78, 93, 104, 119, 126, 134, 140, 151, 155, 169, 172, 175, 217, 220, 250, 286, 323]}, "dispersion_cm-1": {"(ζ, 0, 0)": {"ζ = 0": [0, 0, 0, 33, 38, 51, 66, 79, 80, 118, 122, 128, 144, 148, 155, 157, 160, 167, 175, 215, 223, 244, 282, 321], "ζ = 1/4*": [20, 22, 33, 39, 45, 54, 63, 78, 79, 118, 121, 128, 144, 148, 151, 153, 167, 168, 175, 217, 223, 245, 283, 322], "ζ = 1/2*": [30, 33, 37, 42, 56, 56, 74, 74, 84, 117, 118, 127, 143, 144, 150, 151, 170, 172, 175, 218, 222, 248, 285, 323], "ζ = 3/4*": [32, 34, 37, 42, 49, 57, 67, 70, 106, 114, 116, 129, 139, 141, 150, 153, 170, 173, 177, 217, 221, 248, 285, 323], "ζ = 1": [31, 32, 35, 37, 46, 52, 69, 70, 111, 112, 118, 130, 138, 138, 150, 158, 168, 173, 180, 215, 222, 248, 284, 323]}, "(0, ζ, 0)": {"ζ = 0": [0, 0, 0, 33, 38, 51, 66, 79, 80, 118, 122, 128, 144, 148, 155, 157, 160, 167, 175, 215, 223, 244, 282, 321], "ζ = 1/4*": [16, 19, 31, 34, 46, 53, 65, 78, 83, 115, 121, 129, 141, 146, 154, 159, 160, 169, 175, 216, 222, 245, 283, 322], "ζ = 1/2*": [28, 32, 35, 39, 58, 60, 71, 74, 87, 111, 118, 131, 134, 145, 152, 159, 163, 172, 176, 217, 220, 247, 284, 323], "ζ = 3/4*": [31, 34, 37, 38, 54, 56, 65, 75, 102, 111, 119, 130, 135, 142, 151, 158, 166, 173, 178, 216, 221, 248, 284, 323], "ζ = 1": [31, 32, 35, 37, 46, 52, 69, 70, 111, 112, 118, 130, 138, 138, 150, 158, 168, 173, 180, 215, 222, 248, 284, 323]}, "(0, 0, ζ)": {"ζ = 0": [0, 0, 0, 33, 38, 51, 66, 79, 80, 118, 122, 128, 144, 148, 155, 157, 160, 167, 175, 215, 223, 244, 282, 321], "ζ = 1/8*": [13, 14, 24, 34, 39, 51, 65, 77, 80, 118, 123, 128, 144, 148, 152, 158, 160, 169, 176, 216, 223, 244, 283, 322], "ζ = 1/4*": [22, 25, 36, 40, 41, 58, 62, 74, 79, 118, 124, 126, 142, 148, 149, 160, 160, 171, 178, 217, 223, 245, 285, 325], "ζ = 3/8*": [25, 30, 38, 42, 45, 60, 69, 69, 83, 115, 122, 125, 139, 147, 149, 160, 162, 172, 181, 218, 222, 246, 287, 327], "ζ = 1/2": [26, 31, 38, 44, 47, 60, 65, 71, 93, 107, 122, 126, 139, 147, 149, 160, 163, 172, 182, 219, 222, 247, 287, 329]}}, "density_of_states": {"bin_width_cm-1": 20, "percent_of_modes": [0, 12, 11, 11, 2, 8, 9, 13, 12, 0, 5, 3, 4, 0, 4, 0, 4]}, "mean_frequency_cm-1": 135, "mean_frequency_by_element_cm-1": {"Cu": 122, "Hg": 60, "Ge": 179, "Te": 116, "S": 251}, "debye_temperature_of_the_mean_frequency_K": 260, "widest_gap_cm-1": 33, "branch_groups": [{"branches": 19, "range_cm-1": [0, 182], "kinetic_energy_percent": {"Te": 44, "Cu": 30, "Hg": 16}}, {"branches": 2, "range_cm-1": [215, 224], "kinetic_energy_percent": {"Ge": 66, "Te": 27}}, {"branches": 1, "range_cm-1": [244, 250], "kinetic_energy_percent": {"S": 78}}, {"branches": 1, "range_cm-1": [282, 289], "kinetic_energy_percent": {"S": 82, "Cu": 15}}, {"branches": 1, "range_cm-1": [321, 329], "kinetic_energy_percent": {"S": 73, "Ge": 25}}], "zero_point_energy_meV_per_atom": 25.2, "vibrational_free_energy_meV_per_atom": {"50 K": 24, "100 K": 17, "200 K": -9, "298 K": -47, "600 K": -206, "1000 K": -476}, "vibrational_entropy_J_per_K_mol_atoms": {"50 K": 7.7, "100 K": 17.7, "200 K": 32.0, "298 K": 41.3, "600 K": 58.3, "1000 K": 71.0}, "isochoric_heat_capacity_J_per_K_mol_atoms": {"50 K": 10.7, "100 K": 18.0, "200 K": 22.6, "298 K": 23.8, "600 K": 24.7, "1000 K": 24.8}, "isochoric_specific_heat_at_298_K_J_per_g_K": 0.234, "mean_on_site_force_constant_N_per_m": {"Cu": 68, "Hg": 63, "Ge": 163, "Te": 124, "S": 130}, "rms_displacement_along_one_axis_at_298_K_Å": {"Cu": 0.135, "Hg": 0.153, "Ge": 0.102, "Te": 0.109, "S": 0.108}, "rms_displacement_along_one_axis_at_0_K_Å": {"Cu": 0.053, "Hg": 0.044, "Ge": 0.043, "Te": 0.04, "S": 0.052}, "rms_displacement_by_axis_at_298_K_Å": {"Cu": {"a": 0.133, "b": 0.132, "c": 0.137}, "Hg": {"a": 0.167, "b": 0.141, "c": 0.148}, "Ge": {"a": 0.104, "b": 0.103, "c": 0.099}, "Te": {"a": 0.111, "b": 0.107, "c": 0.111}, "S": {"a": 0.106, "b": 0.109, "c": 0.101}}}, "ground_state": {"method": "r²SCAN+rVV10", "program": "dft", "energy_above_hull_meV_per_atom": 36, "magnetic_order": "none"}, "notes_on_the_results": {"notes": ["For the interpolation, each force constant is shared among its pair's periodic images, with weights that fall as the seventh power of their distance, and the shares are then adjusted to meet Born and Huang's conditions of rotational invariance and zero stress. That leaves the modes at the superlattice's own wavevectors as they were calculated.", "The zone's boundary is listed only where a wave doubles the cell. The softest mode there has 69% of its kinetic energy on Hg and 19% on Te, and moves the atoms mostly along a. Hg moves furthest.", "It's calculated as a metal, without LO–TO splitting, so if the real crystal has a gap, the top of each band of modes may be too low.", "The dispersion's lines are in the reciprocal axes of the conventional cell, and run from Γ up to the wave that doubles the primitive cell. A point with * is interpolated, which is least sure for the lowest branches, and can make a real mode imaginary, or an imaginary one real."]}, "run_times": {"this_property": ["r²SCAN+rVV10 single point, 121 runs: from 20 s (8 atoms, 480 k-points) to 90 s (16 atoms, 240 k-points) on 16 vCPUs, summing to 98 min.", "phonopy, phonon spectrum and thermal properties from given force constants (8 atoms): 2 s on 4 vCPUs (AMD EPYC).", "phonopy, phonon spectrum and thermal properties from given force constants (8 atoms): 1 s on 1 vCPU (Intel Xeon).", "phonopy, phonon density of states from given force constants (8 atoms): 1 s on 1 vCPU (Intel Xeon).", "phonopy, phonon dispersion from given force constants (8 atoms): 1 s on 1 vCPU (Intel Xeon).", "Together these used 26 vCPU-hours."]}}